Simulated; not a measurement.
{"formula": "Mg5AgIn4", "space_group": "P4/mmm", "property": "surface energy and work function", "of": {"face": "(1 0 0)", "terminations": ["In (out of AgIn4), with 2 Mg (out of 5 Mg) at 1.62 Å, AgIn3 (out of AgIn4) at 3.23 Å and 5 Mg at 4.85 Å beneath it as cut", "In (out of AgIn4), with 3 Mg (out of 5 Mg) at 1.62 Å, AgIn3 (out of AgIn4) at 3.23 Å and 5 Mg at 4.85 Å beneath it as cut"]}, "method": {"name": "r²SCAN on a slab", "program": "dft", "known_error": "In our r²SCAN tests, work functions were 0.2 eV too low on average and up to 0.7 (37 faces of 16 crystals), and five elements' mean surface energies within 21% of measurement; compounds' are untested."}, "notes": ["The surface stress is rough: in our test on one face of a metal, it went from 0.8 to 1.9 N/m with the mesh and the thickness.", "The cut isn't flat, but goes round some atoms.", "The slab's two sides differ, so its energy and stress are their means, and any pair of numbers is in the order of the terminations.", "The slab is bare and stoichiometric. A learned potential (PET-OMat) chose its cut and starting positions, from which r²SCAN relaxed it, with its middle held. A reconstruction may have been missed, and no other thickness was tried."], "caution": "The crystal's structure or ground state is in some doubt; see the notes after the results.", "values": {"mean_surface_energy_J_per_m2": 0.7, "work_function_eV": [3.93, 3.83], "mean_tensile_surface_stress_averaged_over_directions_N_per_m": 1.2, "outer_atoms_move_out_from_slab_middle_A": [{"In": -0.17}, {"In": -0.12}]}, "structure": {"cell": {"a": 3.231, "c": 20.891}, "sites": [["Mg", "1a", 0, 0, 0], ["Mg", "2g", 0, 0, 0.2094], ["Mg", "2g", 0, 0, 0.4173], ["Ag", "1d", 0.5, 0.5, 0.5], ["In", "2h", 0.5, 0.5, 0.1046], ["In", "2h", 0.5, 0.5, 0.313]], "relaxed_in": "r²SCAN", "starting_structure": "a guess, made by putting other elements into another crystal's structure, and relaxing or resizing it with learned potentials", "slab": {"atoms": 40, "thickness_A": 12.9, "surface_cell": {"a": 3.23, "b": 20.89, "gamma": 90.0}}}, "ground_state": {"method": "r²SCAN", "program": "dft", "energy_above_hull_meV_per_atom": 10, "magnetic_order": "none"}, "notes_on_the_results": {"notes": ["The cut breaks 23.7 Mg–In (3.15 to 3.17 Å), 7.4 Mg–Mg (3.23 Å), 5.9 In–In (3.23 Å), 5.9 Mg–Ag (2.86 Å) and 1.5 Ag–Ag (3.23 Å) bonds per nm², for the two new faces together.", "Another cut of this face gives 0.76 J/m², as the mean of its two sides.", "The remaining notes are on the crystal's structure and ground state.", "Learned potentials relaxed some other structures of this formula and put them higher, and DFT didn't calculate them, so one may still be lower."]}, "run_times": {"this_property": ["The learned potential PET-OMat, first guess at the structure, which DFT may not use (10 atoms): 8 s on 4 vCPUs (Intel Xeon).", "The learned potential PET-OMat, screening and relaxations of candidate slabs, 3 runs (at most 112 atoms): from 30 s (1 face) to 3.4 min (15 faces) on 16 vCPUs, summing to 4.5 min.", "r²SCAN relaxation in a fixed cell, 6 runs (cell with vacuum, 4 steps): from 6 s (10 atoms, 144 k-points) to 2.4 min (50 atoms, 24 k-points) on 16 vCPUs, summing to 6.5 min.", "r²SCAN single point, 8 runs: from 12 s (10 atoms, 1,156 k-points) to 2.3 min (40 atoms, 51 k-points, cell with vacuum) on 16 vCPUs (Intel Xeon), summing to 10 min.", "r²SCAN single point, 2 runs (10 atoms, 289 k-points, cell with vacuum): 46 to 53 s each on 4 vCPUs (Intel Xeon).", "Together these used 5.7 vCPU-hours.", "These runs were for 6 cuts of its faces together."]}}